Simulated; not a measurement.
{"material": "amorphous Ge₄₁Si₂₅Se₂₉S₅", "nominal_atomic_percent": {"Ge": 41.0, "S": 5.0, "Se": 29.0, "Si": 25.0}, "how_its_cells_were_made": "A learned potential (a NEP) cooled 6 melts of about 100 atoms (starting temperature 1200 K) at 0.7 K/ps, under 0.3 GPa, and another, PET-MAD, annealed them. VASP, in r²SCAN+rVV10 without spin, then relaxed each glass's atoms and volume at 0 K. The melts were cooled under a load, which was chosen to bring six trial glasses near their measured densities. So fast a quench leaves more disorder than a real glass has, and the composition may really crystallise or unmix.", "cell": "Number 6 of 6. One cell's values scatter about the glass's.", "atoms_in_the_cell": {"Ge": 41, "S": 5, "Se": 29, "Si": 25}, "structure": {"method": "A learned potential's quench, last relaxed in r²SCAN+rVV10 by our DFT code.", "cubic_cell_side_angstrom": 13.521, "positions_angstrom": {"Ge": [[12.8, 2.53, 2.81], [4.64, 5.32, 13.39], [5.25, 6.41, 1.96], [9.5, 1.3, 4.72], [5.33, 3.43, 10.31], [0.84, 5.07, 5.93], [9.84, 12.38, 7.82], [7.07, 9.24, 11.24], [0.71, 12.16, 13.24], [11.1, 12.5, 1.59], [3.34, 1.37, 4.0], [0.26, 3.69, 0.64], [6.6, 4.53, 4.48], [10.78, 2.58, 6.46], [12.58, 6.98, 2.53], [2.34, 4.54, 12.9], [9.42, 11.74, 13.38], [9.57, 5.25, 1.36], [10.27, 6.63, 5.25], [2.92, 9.18, 13.45], [10.57, 1.28, 2.42], [3.85, 2.39, 6.27], [8.76, 2.88, 1.69], [2.68, 8.65, 9.61], [12.87, 3.22, 5.27], [4.03, 13.46, 0.55], [10.76, 0.07, 9.7], [1.79, 5.94, 3.68], [3.06, 11.5, 12.71], [5.86, 12.78, 6.32], [7.62, 6.05, 2.7], [4.19, 4.86, 3.63], [0.05, 12.02, 2.19], [5.96, 11.1, 10.11], [0.7, 6.01, 11.7], [3.55, 10.97, 10.37], [8.2, 0.08, 6.41], [1.59, 3.37, 9.22], [6.92, 13.21, 10.9], [6.03, 3.44, 6.56], [4.72, 12.72, 3.97]], "S": [[3.14, 1.09, 11.9], [13.42, 6.31, 7.69], [10.94, 5.29, 3.34], [11.22, 8.9, 8.17], [7.85, 5.69, 12.08]], "Se": [[7.5, 12.68, 1.24], [7.1, 6.53, 8.63], [0.99, 9.52, 7.55], [7.41, 2.33, 3.7], [4.87, 10.17, 2.55], [9.23, 2.21, 11.89], [1.06, 0.88, 2.57], [11.05, 8.51, 1.16], [7.04, 9.29, 0.12], [1.37, 9.08, 1.79], [12.49, 5.61, 13.36], [8.43, 8.0, 4.0], [9.06, 3.98, 7.42], [9.73, 11.37, 3.38], [12.49, 10.99, 11.97], [9.39, 9.6, 10.8], [11.38, 4.19, 9.81], [3.73, 6.02, 7.7], [11.9, 8.53, 4.65], [2.44, 11.57, 4.7], [2.74, 7.84, 4.93], [4.02, 2.85, 2.22], [4.44, 6.82, 11.38], [7.9, 9.46, 7.01], [11.77, 11.97, 6.38], [0.53, 1.22, 6.1], [13.06, 2.25, 12.28], [1.17, 8.4, 11.79], [4.39, 9.46, 7.15]], "Si": [[2.87, 9.51, 3.46], [2.56, 4.11, 7.24], [7.41, 2.29, 13.34], [5.02, 8.5, 0.93], [3.07, 3.13, 11.08], [11.58, 2.14, 8.73], [1.01, 0.56, 11.88], [9.24, 13.43, 11.55], [0.27, 1.63, 8.35], [4.55, 0.64, 7.84], [0.89, 13.35, 9.62], [7.66, 2.11, 7.61], [6.39, 4.12, 12.32], [6.18, 10.84, 7.71], [13.49, 5.07, 9.46], [6.21, 1.42, 9.36], [10.32, 9.23, 3.14], [6.27, 0.24, 13.18], [2.95, 12.63, 8.74], [5.54, 4.87, 8.4], [9.47, 10.09, 8.55], [12.57, 12.0, 9.93], [2.69, 11.02, 7.01], [12.49, 10.63, 8.05], [6.66, 6.94, 10.81]]}}, "density": {"method": "The volume that VASP's r²SCAN+rVV10 gave after the learned potential's quench.", "known_error": "It was about 4% under the measured density in 32 chalcogenide glasses and films.", "g_per_cm3": 4.12}, "thermal_conductivity": {"method": "Calculated by the harmonic theory of Allen and Feldman, in r²SCAN+rVV10 without spin, by our plane-wave PAW DFT code. That relaxed the cell's atoms again at its volume, to 0.003 eV/Å, and found its force constants by perturbation theory, at 300 eV and Γ. They were interpolated to 4×4×4 wavevectors. The long-ranged forces of the Born charges are left out in this cell, where the filled and empty levels at that k-point, which may be a defect's, lie within 0.5 eV, and the levels there are smeared by 0.05 eV. A mode's diffusivity sums its couplings to the others by the heat flux, and we gave that sum's delta function a Gaussian's standard deviation of 0.57 meV, which is four spacings of the lower half of the modes. The modes have Bose–Einstein statistics, and the structure is frozen at every temperature. Anharmonicity, the long free paths of sound waves, any electrons' heat and a film's interfaces are left out.", "known_error": "It usually reads low, and it failed its check on changes. For about 35 chalcogenide glasses and films at room temperature, it gave a median of about 0.75 of the measured value, and 0.6 to 1.15 for eight in ten. Most bulk selenides read about 0.7, as did Ge₂Sb₂Te₅, the best-measured film, while one laboratory's films and two Te-rich glasses mostly read high. It followed the changes among bulk Ge–Ga–Se glasses, but among like tellurides it did worse than assuming none. Other temperatures are unchecked, and many such glasses soften or crystallise below 600 K.", "at_300_k_w_per_m_k": 0.24, "along_x_y_and_z_at_300_k_w_per_m_k": [0.254, 0.237, 0.229], "by_temperature_w_per_m_k": {"100 K": 0.203, "150 K": 0.223, "200 K": 0.232, "250 K": 0.237, "300 K": 0.24, "400 K": 0.243, "500 K": 0.244, "600 K": 0.245}}, "run_times": ["r²SCAN+rVV10 relaxation, perturbation theory and Allen–Feldman sums in our DFT code (100 atoms): 787 s on 16 vCPUs (AMD EPYC)."]}